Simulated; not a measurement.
{"formula": "ZrGeO4", "space_group": "I4_1/amd", "property": "surface energy and band edges", "of": {"face": "(1 0 1)", "termination": "Zr, with 2 O at 0.26 Å beneath it as cut"}, "method": {"name": "r²SCAN on a slab, with HSE06 for the band edges that are marked so", "program": "dft", "known_error": "In our tests on ten faces, ionisation energies were on average 0.4 eV off in HSE06 and 0.8 in r²SCAN, and up to 1.1 and 1.7 too low (MgO), and seven faces' affinities 0.3 and 0.4 eV off on average, and up to 0.9 and 1.2; the surface energy is untested."}, "notes": ["The band edges are the crystal's own, and leave out the face's states in the gap.", "The cut breaks 19.5 Zr–O (2.13 to 2.31 Å) bonds per nm², for the two new faces together.", "The slab is bare and stoichiometric. A learned potential (PET-OMat) chose its cut and starting positions, from which r²SCAN relaxed it, with its middle held. A reconstruction may have been missed.", "The remaining notes are on the crystal's structure and ground state.", "The gap in r²SCAN is typically 20 to 30% too narrow, by our tests."], "caution": "The crystal's structure or ground state is in some doubt; see the notes after the results.", "structure": {"origin_choice": 2, "cell": {"a": 6.712, "c": 6.276}, "sites": [["Zr", "4a", 0, 0.75, 0.125], ["Ge", "4b", 0, 0.25, 0.375], ["O", "16h", 0, 0.0626, 0.1828]], "relaxed_in": "r²SCAN", "starting_structure": "a calculated one from the Open Quantum Materials Database", "slab": {"atoms": 60, "thickness_A": 22.9, "surface_cell": {"a": 5.69, "b": 5.69, "gamma": 107.7}}}, "values": {"surface_energy_J_per_m2": 1.49, "ionisation_energy_eV": 6.69, "electron_affinity_eV": 1.57, "ionisation_energy_hse06_eV": 7.47, "electron_affinity_hse06_eV": 1.16, "gap_at_face_eV": 4.2, "filled_surface_states_above_valence_top_eV": 0.73, "empty_surface_states_below_conduction_bottom_eV": 0.18, "tensile_surface_stress_averaged_over_directions_N_per_m": -0.6, "outer_atoms_move_out_from_slab_middle_A": {"Zr": -0.39}}, "ground_state": {"method": "r²SCAN", "program": "dft", "energy_above_hull_meV_per_atom": 20, "magnetic_order": "none"}, "notes_on_the_results": {"notes": ["The remaining notes are on the crystal's structure and ground state.", "The crystal lies 20 meV per atom above another structure of this formula, a measured one (COD 1542115) in space group I4_1/a."]}, "run_times": {"this_property": ["The learned potential PET-OMat, first guess at the structure, which DFT may not use (12 atoms): 9 s on 4 vCPUs (AMD EPYC).", "The learned potential PET-OMat, screening and relaxations of candidate slabs, 3 runs (at most 128 atoms): from 88 s (1 face) to 9.6 min (13 faces) on 16 vCPUs (AMD EPYC), summing to 13 min.", "r²SCAN relaxation in a fixed cell, 6 runs (9 k-points, cell with vacuum): from 10 s (36 atoms, 5 steps) to 21 s (60 atoms, 5 steps) on 16 vCPUs, summing to 88 s.", "r²SCAN single point, 7 runs: from 5 s (12 atoms, 96 k-points) to 25 s (48 atoms, 12 k-points, cell with vacuum) on 4 vCPUs (AMD EPYC), summing to 1.7 min.", "r²SCAN single point, 5 runs (cell with vacuum): from 13 s (36 atoms, 16 k-points) to 24 s (72 atoms, 12 k-points) on 16 vCPUs (AMD EPYC), summing to 85 s.", "r²SCAN single point with band energies, 3 runs (cell with vacuum): from 33 s (60 atoms, 16 k-points, bands at 24 k-points) to 46 s (60 atoms, 16 k-points, bands at 38 k-points) on 16 vCPUs (AMD EPYC), summing to 2.0 min.", "r²SCAN single point with band energies, 2 runs (12 atoms, bands at 1 k-point): 3 s (32 k-points) and 3 s (45 k-points) on 4 vCPUs (AMD EPYC).", "HSE06 single point with band energies (12 atoms, 32 k-points, bands at 1 k-point): 8 s on 16 vCPUs (AMD EPYC).", "HSE06 single point, 3 runs (cell with vacuum): from 31 s (36 atoms, 9 k-points) to 42 s (48 atoms, 4 k-points) on 16 vCPUs (AMD EPYC), summing to 1.9 min.", "Together these used 5.5 vCPU-hours.", "These runs were for 3 cuts of its faces together."]}}